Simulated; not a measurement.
{"formula": "MgGeN2", "space_group": "Pna2_1", "property": "point defect", "of": {"defect": "interstitial H"}, "method": {"name": "r²SCAN supercell at one k-point, searched from several starting structures in PBEsol, corrected for its size, and set against HSE06's band edges", "program": "VASP 6.6.1, with our DFT code for the band edges and the permittivity, and pydefect 0.10.1 for the correction", "known_error": "Hydrogen's levels were 0.07 eV from measured ones on average in eight semiconductors, though in wide gaps it came out deep where a shallow state is also seen; formation energies were 0.5 eV off for Schottky and Frenkel pairs, nearly all in halides, and a like calculation of neutral oxygen vacancies was 0.8 eV off."}, "notes": ["Charges from +1 to −1 were calculated, in a supercell of 64 atoms whose images lie 10.0 Å apart. There, at one mean-value k-point, away from Γ, VASP relaxed twelve defect structures with PBEsol, and then, with r²SCAN, the best at each charge that the defect held. A relaxation stops, often at its first step in the second functional, once it is predicted to gain under 4 meV more in the first or 8 meV in the second, and that gain is counted. One that runs out of steps may have up to 50 meV left. The size correction (after Kumagai and Oba) uses a static permittivity of 8.0 to 9.4 by axis.", "Only its likeliest places were calculated, so a lower one may have been missed. Only the nearest neighbours are listed, so longer bonds may be left out. HSE06 often makes so wide a gap too narrow, by a few tenths of an eV or, in the widest, by over 2 eV, so levels may lie further from one edge or both than is given, and one just inside the true gap may be missed. The edges' error also passes into the formation energies of charged states, and of those with a shallow or localised carrier.", "The remaining notes are on the crystal's structure and ground state.", "The gap in r²SCAN is typically 20 to 30% too narrow, by our tests."], "caution": "Some of these results are doubtful; see the notes after them.", "values": {"host_band_gap_eV": 4.14, "stable_charges": [1, -1], "transition_levels": [{"charges": "+1/-1", "above_valence_band_eV": 3.25, "below_conduction_band_eV": 0.89}], "formation_energy_with_fermi_level_at_valence_band_top_eV": {"+1": -0.67, "-1": 5.82}, "formation_energy_with_fermi_level_in_mid_gap_eV": 1.4, "growth_for_these_energies": {"favours_the_defect": "most", "chemical_potentials_from_elements_at_0_K_eV": {"H": -0.71}, "in_equilibrium_with": ["H₂ gas at 1000 K and 1 bar"]}}, "structure": {"cell": {"a": 5.497, "b": 6.606, "c": 5.171}, "sites": [["Mg", "4a", 0.0849, 0.1234, 0], ["Ge", "4a", 0.0736, 0.6258, 0.0078], ["N", "4a", 0.0598, 0.6066, 0.3673], ["N", "4a", 0.1006, 0.1439, 0.406]], "relaxed_in": "r²SCAN", "starting_structure": "a calculated one from the Materials Project"}, "ground_state": {"method": "r²SCAN", "program": "our DFT code", "energy_above_hull_meV_per_atom": 0, "magnetic_order": "none"}, "notes_on_the_results": {"notes": ["Aligned by the mean electrostatic potential, HSE06's valence-band top lies 0.58 eV below r²SCAN's, and its conduction-band bottom 0.18 eV above r²SCAN's, whose gap is 3.38 eV with the supercell's settings. Unless it is said below, a deep level stays put while those edges move, so its depth changes by that edge's shift.", "The level (+1/−1) takes more than one electron at once (negative U), and there the charge 0 lies 0.64 eV higher with its electron self-trapped (and its self-interaction taken out).", "At a charge of +1, it has 1 N at 1.04 Å. At a charge of −1, it has 2 Ge at 1.78 to 2.08 Å and 2 Mg at 1.91 to 2.32 Å.", "These further numbers aren't settled. The distortion that traps the electron costs 2.16 eV, so that its light would peak at 1.73 eV.", "With the Fermi level at the valence-band top, the formation energy is 3.21 eV at a charge of 0. By these runs that charge is never stable.", "H₂ is taken as no richer than at 1000 K and 1 bar, and all else is at 0 K. With the Fermi level less than 0.67 eV above the valence-band top its energy is below zero, so it would form until it had pushed the Fermi level back.", "The remaining notes are on the crystal's structure and ground state.", "An estimate puts this formula's other structure higher. It rests on a stored DFT result in our DFT code's r²SCAN+rVV10, shifted by a fit to the scale of our DFT code's r²SCAN. Only the shift depends on a structure that a learned potential relaxed."]}, "run_times": {"this_property": ["Our DFT code, r²SCAN single point (16 atoms, 54 k-points): 16 s on 4 vCPUs (AMD EPYC).", "Our DFT code, HSE06 single point with band energies (16 atoms, 36 k-points, bands at 1 k-point): 32 s on 16 vCPUs (Intel Xeon).", "Our DFT code, r²SCAN single point with band energies (16 atoms, 108 k-points, bands at 4 k-points): 24 s on 4 vCPUs (AMD EPYC).", "Our DFT code, r²SCAN DFPT Γ-point phonons, permittivity and Born charges with their ground state (16 atoms, 54 k-points, 54-point k-mesh for the density and further k-points of its own for the field's response): 37 s on 16 vCPUs (AMD EPYC).", "pydefect, finite-size charge corrections, 18 runs: 2 to 3 s each on 4 vCPUs (Intel Xeon), summing to 39 s.", "Its runs, timed or not, include those on the perfect crystal, and any on an element, but not those behind its hull of competing phases."]}}